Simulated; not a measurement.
{"formula": "NbWCr2", "space_group": "Fm-3m", "property": "magnetic moments under pressure", "method": {"name": "r²SCAN, from cells of slightly less and more volume with the shape and atoms relaxed, at 0 K", "program": "dft", "known_error": "In our tests of r²SCAN on three strongly magnetic metals, the net moment's fall with pressure was within 12% of the measured one in two of them, but three times too small in YFe₂, and in 29 crystals whose d ln m/d ln V was 1 or more, another meta-GGA found no magnetic order in half, and typically differed by a factor of two in the rest."}, "notes": ["The values leave out spin–orbit coupling.", "The remaining notes are on the crystal's structure and ground state.", "r²SCAN puts the magnetic metals Cr, Fe and Co too low in energy beside many of their compounds, so one that has been made can seem unstable, most of all where that element is among its competing phases."], "caution": "The crystal's structure or ground state is in some doubt; see the notes after the results.", "structure": {"cell": {"a": 6.098}, "sites": [["Nb", "4a", 0, 0, 0], ["W", "4b", 0.5, 0.5, 0.5], ["Cr", "8c", 0.25, 0.25, 0.25]], "relaxed_in": "r²SCAN", "starting_structure": "a calculated one from the Alexandria database"}, "values": {"log_moment_slope_with_log_volume": 11.0, "hydrostatic_bulk_modulus_GPa": 233}, "ground_state": {"method": "r²SCAN", "program": "dft", "energy_above_hull_meV_per_atom": 166, "magnetic_order": "ferromagnetic", "kind_of_order_is_decided_in_this_method": false}, "notes_on_the_results": {"notes": ["With 2% less and more volume (steps of 0.02 in ln V), and the shape and atoms relaxed, in the same magnetic order, the pressure changes by +4.82 and −4.49 GPa, which is a bulk modulus of 233 GPa.", "The integral of the spin density's size, which is 0.48 μB per atom, changes by −27.50% when squeezed and by +16.61% when stretched, so d ln m/d ln V is 11.03. The net moment changes by −0.148 and +0.060 μB per formula unit.", "The remaining notes are on the crystal's structure and ground state.", "The magnetic order is undecided, since the lowest states are too close to rank with confidence. DFT often gives a metal weak moments that the real one lacks, so this one's may not be real."]}, "run_times": {"this_property": ["r²SCAN relaxation in a fixed cell, 4 runs (4 atoms, 16×16×16 k-mesh, spin-polarised, 1 step): 7 to 13 s each on 16 vCPUs, summing to 38 s."]}}